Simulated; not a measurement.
{"formula": "Cu2GaAlSe4", "space_group": "I-42m", "property": "point defect", "of": {"defect": "Mn on Cu's site"}, "method": {"name": "DD-RSH-CAM supercell at one k-point, with the atoms held where r²SCAN left them after a search in PBEsol, and corrected for its size", "program": "VASP 6.6.1, with our DFT code for the band gap and the permittivities, and pydefect 0.10.1 for the correction", "known_error": "Only four levels of V to Ni in semiconductors were checked, which were 0.5 eV from measured ones on average and up to 1.2."}, "notes": ["Charges from +4 to 0 were calculated, in a supercell of 48 atoms whose images lie 10.4 Å apart. There, at one mean-value k-point, away from Γ, VASP relaxed 27 defect structures with PBEsol, and then, with r²SCAN, the best at each charge that the defect held. A relaxation stops, often at its first step in the second functional, once it is predicted to gain under 4 meV more in the first or 8 meV in the second, and that gain is counted. One that runs out of steps may have up to 50 meV left. The size correction (after Kumagai and Oba) uses a static permittivity of 9.9 to 10.7 by axis.", "Where Mn has a partly filled d or f shell, its levels are less sure, since its structures and spins come from semilocal functionals, and a hybrid too can misplace such a shell.", "Only the nearest neighbours are listed, so longer bonds may be left out.", "The remaining notes are on the crystal's structure and ground state.", "r²SCAN puts Cu's and Ag's filled d levels too high, so such a compound's gap is typically 0.6 to 1.1 eV too narrow, and can close."], "caution": "Some of these results are doubtful; see the notes after them.", "structure": {"cell": {"a": 5.542, "c": 11.294}, "sites": [["Cu", "4d", 0, 0.5, 0.25], ["Ga", "2a", 0, 0, 0], ["Al", "2b", 0, 0, 0.5], ["Se", "8i", 0.2481, 0.2481, 0.3728]], "relaxed_in": "r²SCAN", "starting_structure": "a calculated one from the Alexandria database"}, "values": {"host_band_gap_eV": 1.91, "stable_charges": [1, 0], "further_charges_may_be_stable": true, "transition_levels": [{"charges": "+1/0", "above_valence_band_eV": null, "below_conduction_band_eV": null}]}, "ground_state": {"method": "r²SCAN", "program": "our DFT code", "energy_above_hull_meV_per_atom": 13, "magnetic_order": "none"}, "notes_on_the_results": {"notes": ["VASP then ran DD-RSH-CAM on three of the defect's structures and on the perfect cell, with the atoms held. Those are the states that were stable in r²SCAN or might become so, with any other spin that lay lowest in PBEsol but that neither of the two could hold, and the hybrid hasn't tested any other charge. The valence-band top is the perfect cell's highest level, moved by r²SCAN's step from its k-point to the true top, and the gap of 1.9 eV is DD-RSH-CAM's by our DFT code. DD-RSH-CAM's share of exact exchange falls from 100% at short range to 12% at long range, which is the inverse of the crystal's electronic permittivity, and is half way between at 0.4 Å. In our tests DD-RSH-CAM gives Cu₂O its measured gap, but makes those of CuCl, CuBr and CuI 0.5 to 0.8 eV too wide.", "As the Fermi level rises through the gap, the defect's charge goes from +1 to 0. (+1/0) isn't settled: at a charge of 0, a further electron may well be held like the one before it, but this method can't show by how much. It isn't known whether the defect can turn negative.", "Counting from the valence-band top, the study from r²SCAN's energies, in HSE06's gap of 1.4 eV, has (+1/0) not settled.", "At a charge of +1, with five unpaired electrons and 98% of the atoms' spin on one Mn, it has 4 Se at 2.51 Å, where Cu had 4 Se at 2.40 Å.", "In DD-RSH-CAM some of the charge is in a band at a charge of +2, so that state is left out.", "These further numbers aren't settled. By DD-RSH-CAM's own states, at +2, +1 and 0, (+1/0) lies 0.39 eV inside the conduction band. The energy of so spread an electron depends on the cell. At its one k-point, the perfect crystal's lowest empty level lies 0.88 eV above the conduction-band bottom, and the electron gains up to 0.22 eV by exchange with itself.", "The remaining notes are on the crystal's structure and ground state.", "Another structure of this formula, one from the Materials Project in space group I-4, lies 12 meV per atom below the crystal."]}, "run_times": {"this_property": ["Our DFT code, r²SCAN DFPT permittivity and Born charges with their ground state (8 atoms, 245 k-points, further k-points of its own for the field's response): 50 s on 16 vCPUs (AMD EPYC).", "Our DFT code, RPA@r²SCAN dielectric matrix at one q-point with its ground state (8 atoms, 4 k-points, 723 empty bands, 150 eV screening cutoff): 15 s on 16 vCPUs (AMD EPYC).", "Our DFT code, DD-RSH-CAM single point (8 atoms, 5×5×5 k-mesh): 58 s on 16 vCPUs (AMD EPYC).", "Our DFT code, DD-RSH-CAM's screened stand-in single point with band energies (8 atoms, 5×5×5 k-mesh, bands at 1 k-point): 77 s on 16 vCPUs (AMD EPYC).", "Our DFT code, r²SCAN single point (8 atoms, 75 k-points): 7 s on 4 vCPUs (AMD EPYC).", "Our DFT code, HSE06 single point with band energies (8 atoms, 5×5×5 k-mesh, bands at 1 k-point): 75 s on 16 vCPUs (AMD EPYC).", "Our DFT code, r²SCAN single point with band energies (8 atoms, 147 k-points, bands at 4 k-points): 8 s on 4 vCPUs (AMD EPYC).", "Our DFT code, r²SCAN DFPT Γ-point phonons, permittivity and Born charges with their ground state (8 atoms, 245 k-points, further k-points of its own for the field's response): 2.5 min on 16 vCPUs (Intel Xeon).", "pydefect, finite-size charge corrections, 26 runs: 2 to 3 s each on 4 vCPUs, summing to 54 s.", "Its runs, timed or not, include those on the perfect crystal, and the semilocal search for the defect's structures."]}}